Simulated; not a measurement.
{"formula": "TiCuSi", "space_group": "Pnma", "property": "electron–phonon coupling and superconductivity", "method": {"name": "Harmonic phonons and their coupling to the electrons by linear response in r²SCAN, without spin–orbit coupling, and then the isotropic Eliashberg equations, with an assumed μ* of 0.13, the conventional value (arXiv:cond-mat/9604124), which we take at the phonons' root mean square energy", "program": "dft", "known_error": "In our tests on 39 superconductors it gave 0.3 to 5.5 times the measured transition temperature, and typically 1.3 times, on 20 its λ was typically 1.5 times the value inferred from experiment, and a few metals that hardly superconduct, or don't, got transitions of up to 12 K."}, "notes": ["The mesh of phonons stands for a supercell 11 Å wide. The electrons' smearing of 0.4 eV, with which the phonons were calculated, can hide a weak charge-density wave. For the sums over the Fermi surface, the phonons and their coupling were interpolated onto a much denser mesh.", "A transition temperature of zero means that none was found down to 0.1 K."], "caution": "Some of these results are doubtful; see the notes after them.", "structure": {"cell": {"a": 6.17, "b": 3.732, "c": 7.082}, "sites": [["Ti", "4c", 0.0174, 0.25, 0.1842], ["Cu", "4c", 0.1559, 0.25, 0.5688], ["Si", "4c", 0.2689, 0.25, 0.885]], "relaxed_in": "r²SCAN", "starting_structure": "a calculated one from the Materials Project"}, "values": {"electron_phonon_coupling_lambda": 0.27, "lambda_by_the_element_that_moves": {"Ti": 0.1, "Cu": 0.11, "Si": 0.06}, "three_lowest_branches_share_of_lambda_percent": 15, "most_strongly_coupled_share_of_the_zone_that_gives_half_of_lambda_percent": 44, "superconducting_temperature_K": 0.0, "superconducting_temperature_at_other_mu_star_K": {"0.10": 0, "0.16": 0}, "superconducting_temperature_anisotropic_K": 0.0, "sommerfeld_coefficient_with_phonon_enhancement_mJ_per_K2_per_mol_of_formula_units": 5.1, "states_of_both_spins_at_fermi_level_per_eV_per_atom": 0.57, "plasma_energy_eV": 2.7, "root_mean_square_fermi_speed_1e6_m_per_s": 0.25, "coupling_weighted_logarithmic_mean_phonon_energy_meV": 24, "coupling_weighted_root_mean_square_phonon_energy_meV": 28, "lambda_times_mean_square_phonon_energy_meV2": 220, "phonon_energy_below_which_half_of_lambda_lies_meV": 25, "highest_phonon_energy_meV": 50}, "ground_state": {"method": "r²SCAN", "program": "dft", "energy_above_hull_meV_per_atom": 0, "magnetic_order": "none"}, "notes_on_the_results": {"notes": ["With an eighth of the points on the mesh for the Fermi surface, λ comes out within 1%. The full mesh's density of states is within 3% of the converged one. The phonons' own mesh wasn't refined. At q = (0, 0, 0.5), q = (0, 0.5, 0), q = (0, 0.5, 0.5), q = (0.5, 0, 0.5), q = (0.5, 0.5, 0) and q = (0.5, 0.5, 0.5) in the reciprocal axes of the cell that is given, where a distortion would double the primitive cell, the phonons are merely interpolated, so an instability there could be missed."]}, "run_times": {"this_property": ["r²SCAN single point, 2 runs (12 atoms): 8 s (60 k-points) and 22 s (540 k-points) on 4 vCPUs (AMD EPYC).", "r²SCAN relaxation (12 atoms, 240 k-points, 3 steps): 8 s on 16 vCPUs (AMD EPYC).", "r²SCAN DFPT electron–phonon coupling with its ground state, Boltzmann resistivity and Eliashberg equations (12 atoms, 324 k-points, 12-point q-mesh, 6,144-point fine k- and q-mesh): 62 min on 60 vCPUs (Intel Xeon).", "Together these used 62 vCPU-hours."]}}